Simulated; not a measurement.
{"film": "amorphous In–Ga–Zn oxide (In:Ga:Zn = 1:3:2)", "defect": "an oxygen vacancy", "method": "Plane-wave PAW DFT in VASP 6.6.1, with the potentials In_d, Ga_d_GW, Zn, O and H, at 450 eV, in a periodic amorphous cell of about 72 metal atoms, made self-consistent at the one k-point (¼, ¼, ¼). Each run begins with a rough one in PBEsol, which in a charged cell gives a BRMIX warning, as it starts from neutral atoms. Every run is a single point at a structure that r²SCAN relaxed in our DFT code, in a cell that a learned potential had quenched. A defect's structure is a minimum from a search about one site. It needn't be the lowest there, nor its charge the stable one. The cell has one defect for about 100 O, and a uniform background cancels any charge. Its O are matched to the perfect film's by the least movement, which also names any vacant site, and a distance from the defect is from the nearest of that site and its H. r²SCAN and LAK are meta-GGAs, and HSE06 is a screened hybrid. A quadrupole coupling, as NMR sees it, is C_Q = eQV_zz/h, where V_zz is the largest principal value in size of the electric field gradient at the nucleus, with the atoms at rest and no spin. η is that tensor's asymmetry, from 0 to 1, and near 1 the sign of C_Q means little. Q is 2.85783 for ²H, −25.58 for ¹⁷O, 772 for ¹¹⁵In, 107 for ⁷¹Ga and 122 for ⁶⁷Zn, in mb (Pyykkö, Mol. Phys. 116, 1328, 2018), the last good to 8%. The cores are frozen, so their polarisation is left out. The atoms described are any H, any hydroxyl's O, the nearest metal to any H on metal and, where electrons are trapped, the nearby metal or pair of metals whose spheres gain most s electrons in r²SCAN. Beside an H, those must also match the metals that hold the electrons in our DFT code. If that leaves no O or no metal, the most changed one is added, which is that within 4 Å whose 1s level the defect moves most, up or down. In, Ga and Zn count as bonded to O within 2.65, 2.35 and 2.5 Å, and to H within 2.45, 2.2 and 2.25, and H to O within 1.3.", "film's_making": "The film is modelled by 8 cubic, periodic and stoichiometric cells of 168 atoms, with no surface and no hydrogen of their own. A learned potential cooled each from a melt, at 10 K/ps from 1,900 to 700 K, at no pressure. r²SCAN relaxed the cells to zero pressure, though a cube keeps a shear stress of about 1 GPa, and aged them: it put a vacancy (neutral, and +2) or a proton at each O, or a hydride beside each metal atom, relaxed, undid that and relaxed again, and kept any form that was over 0.04 eV lower with no O–O or metal–metal bond. A wider search can still find lower ones. A sputtered or ALD film isn't made so, and its structure may differ.", "known_errors": "Against PySCF's r²SCAN with all electrons in 11 small molecules, the gradients at In, Ga and Zn were on average 10 to 12% too small with the usual potentials, and 2 to 4% with semicore ones, which free the next s and p shells. With either they were about 4% too small at O, and 3% too large at H. In four cells of amorphous InGaZnO₄, semicore potentials raised In's by 10%, Ga's by 9% and Zn's by 4%. No value here is corrected for that. In five defects' cells with the usual potentials, a cutoff of 600 eV or four k-points moved an element's in r²SCAN by under 1% on average. No larger cell was tried, and no second code has repeated a film.", "lab_check": "Against seven measured couplings of Zn, Ga and O in crystalline oxides and hydroxides, r²SCAN's median miss was 20%, which misses our bar of 15%, LAK's 20% and HSE06's 18%. r²SCAN's were 20 to 26% too small at three Ga, 43% at the one Zn, and up to 17% too large at three O. With semicore potentials, which we tried afterwards, its median miss was 18%. We found none at In or H, or in a film.", "series": "Quadrupole couplings: oxygen vacancies in amorphous In–Ga–Zn oxide (In:Ga:Zn = 1:3:2)", "cell": {"name": "cell 2, site 112", "atoms_with_no_defect": "In12 Ga36 Zn24 O96", "side_Å": 12.81, "film's_density_g/cm³": 5.48}, "charge": "+2", "metals_about_the_vacant_site_in_the_perfect_film": "Ga3", "atoms_within_4_Å_of_the_defect_or_described_below,_by_their_numbers_in_this_cell,_xyz_in_Å": "the vacant site: 0.00 0.00 0.00; O 108: 0.33 1.35 0.87; Ga 46: 0.78 -0.28 1.52; Ga 47: -0.20 1.65 -0.93; O 95: -0.87 -1.17 1.58; O 73: -1.67 0.89 -1.76; O 158: 2.29 -1.10 0.83; O 104: 1.03 -1.74 -1.99; O 150: 1.31 1.61 -1.96; Zn 48: -2.61 -0.34 1.59; O 84: -2.78 1.45 0.72; O 146: -1.75 -2.19 -1.81; Zn 53: -1.44 -0.65 -2.95; Ga 45: -0.16 -3.05 -1.55; Zn 68: 2.61 -2.05 -0.96; O 140: -0.46 3.42 -0.46; Ga 16: 0.35 3.18 1.45; O 105: 0.29 -3.63 0.17; O 115: 1.50 -0.32 3.32; Ga 24: -3.29 1.50 -1.04; Zn 49: 3.17 1.33 -1.65; In 8: -1.16 -3.29 1.62; Zn 70: 2.09 -2.96 1.67", "about_this_form": ["The film doesn't go back once this defect is undone, so its changes include a lasting rearrangement."], "nuclei": [{"nucleus": "¹⁷O of atom 140", "is": "the most changed O within 4 Å", "neighbours_(and_how_many_O_each_metal_has)": "Ga at 1.85 Å (4 O), Zn at 1.90 Å (4 O), Ga at 2.09 Å (5 O)", "from_the_defect_Å": 3.48, "in_the_perfect_film": "Ga at 1.87 Å (4 O), Ga at 1.91 Å (4 O), Zn at 2.04 Å (4 O)", "moved_from_there_Å": 0.33, "in_the_perfect_film_in_r²SCAN": {"C_Q_MHz": 5.44, "η": 0.11}, "C_Q_MHz": {"r²SCAN": 4.13, "LAK": 3.85, "HSE06": 4.29}, "η": {"r²SCAN": 0.23, "LAK": 0.23, "HSE06": 0.22}}, {"nucleus": "⁶⁷Zn of atom 49", "is": "the most changed metal within 4 Å", "neighbours": "O at 1.90, 2.01, 2.08 and 2.20 Å; nearest metal Zn at 3.04 Å", "from_the_defect_Å": 3.81, "in_the_perfect_film": "O at 1.93, 1.98, 2.09, 2.14 and 2.16 Å; nearest metal Zn at 2.79 Å", "moved_from_there_Å": 0.37, "in_the_perfect_film_in_r²SCAN": {"C_Q_MHz": 8.7, "η": 0.49}, "C_Q_MHz": {"r²SCAN": 40.0, "LAK": 40.9, "HSE06": 40.1}, "η": {"r²SCAN": 0.35, "LAK": 0.34, "HSE06": 0.38}}], "other_atoms_within_4_Å": {"columns": "the atom (and its neighbours), its distance from the defect in Å, C_Q in MHz in the perfect film in r²SCAN, the same here in r²SCAN, LAK and HSE06, and η here in r²SCAN", "rows": ["O 108 (Ga3, was Ga2Zn) 1.64 5.93 6.16 5.74 6.37 0.31", "Ga 46 (4 O) 1.73 -17.0 19.5 19.5 20.3 0.69", "Ga 47 (4 O) 1.90 9.8 15.8 15.9 16.6 0.22", "O 95 (InGaZn) 2.15 5.21 5.22 4.82 5.43 0.92", "O 73 (Ga2Zn) 2.59 4.71 5.74 5.30 5.96 0.49", "O 158 (GaZn3, was GaZn2) 2.68 4.51 3.64 3.51 3.74 0.75", "O 104 (Ga2Zn) 2.83 5.27 -3.69 -3.47 -3.87 0.95", "O 150 (GaZn2, was Ga2Zn2) 2.86 3.87 4.52 4.25 4.66 0.72", "Zn 48 (4 O) 3.08 23.7 23.9 24.4 24.6 0.62", "O 84 (Ga2Zn) 3.22 4.31 3.89 3.67 4.03 0.53", "O 146 (GaZn2) 3.33 5.06 4.36 4.03 4.50 0.58", "Zn 53 (4 O) 3.35 13.1 21.3 21.6 21.5 0.49", "Ga 45 (4 O) 3.42 -13.0 -10.6 -10.6 -11.2 0.86", "Zn 68 (5 O, was 4 O) 3.46 -27.8 -19.0 -19.3 -19.7 0.55", "Ga 16 (5 O, was 4 O) 3.51 -14.8 -11.9 -12.0 -12.2 0.75", "O 105 (InGa2Zn, was InGaZn) 3.65 4.90 4.31 4.06 4.50 0.43", "O 115 (Ga3, was Ga3Zn) 3.66 -2.97 3.80 3.65 3.92 0.82", "Ga 24 (4 O) 3.77 -6.7 -10.2 -10.1 -10.5 0.52", "In 8 (5 O) 3.84 -226 -244 -241 -260 0.48", "Zn 70 (6 O, was 4 O) 3.99 -20.3 17.0 17.4 17.2 0.51"]}, "run_times": ["r²SCAN ground state, with core levels and field gradients, in VASP, 2 runs (167 to 168 atoms): 660 to 834 s each on 16 vCPUs (AMD EPYC).", "LAK ground state, with core levels and field gradients, in VASP (167 atoms): 1,144 s on 16 vCPUs (AMD EPYC).", "HSE06 ground state, with core levels and field gradients, in VASP (167 atoms): 2,443 s on 16 vCPUs (AMD EPYC)."]}